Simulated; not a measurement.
{"formula": "YBiO4", "space_group": "P2_1/c", "property": "phonon spectrum", "method": {"name": "harmonic phonons by finite displacements in r²SCAN", "program": "The DFT code for the forces and phonopy 4.13 for the interpolation, with our own scripts for the force constants and sums", "known_error": "In our tests of r²SCAN on insulators without moments, the highest optical frequency at Γ, without any longitudinal shift, was typically 1.3% from the measured one (91 crystals) and the entropy at 298 K 1.2% (62), with nine in ten within about 6 and 4%, but one soft polar mode was 30% too low."}, "notes": ["The force constants are from frozen waves at 8 distinct wavevectors, on a superlattice that is at least 10 Å across.", "The LO–TO splitting is from Born charges and ε∞ found by perturbation theory with r²SCAN.", "The optical frequencies at Γ are without the shift of the longitudinal modes.", "The sums over the modes are given whether or not the crystal survives to each temperature, and leave out anharmonicity and thermal expansion.", "An instability between the calculated wavevectors could be missed, as could a weak one to a uniform strain.", "The Debye temperature is that of a Debye spectrum with the same mean frequency, and can lie far from the usual one, which rests on the sound waves.", "The dispersion's lines are in the reciprocal axes of the conventional cell, and run from Γ up to the wave that doubles the primitive cell. A point with * is interpolated, which is least sure for the lowest branches, and can make a real mode imaginary. At ζ = 0 the longitudinal modes have their shift for that direction.", "Wavevectors q are in the reciprocal axes of the conventional cell.", "The vibrations are calculated without spin–orbit coupling, which can shift them with such heavy atoms.", "The remaining notes are on the crystal's structure and ground state.", "The gap in r²SCAN is typically 20 to 30% too narrow, by our tests."], "values": {"has_imaginary_modes": false, "highest_frequency_cm-1": 678, "optical_frequencies_at_gamma_cm-1": [70, 75, 95, 95, 106, 117, 119, 125, 133, 143, 145, 147, 159, 159, 164, 168, 168, 170, 181, 181, 186, 193, 206, 218, 220, 234, 240, 250, 251, 263, 271, 272, 288, 297, 298, 316, 322, 337, 342, 344, 368, 370, 387, 401, 405, 412, 432, 434, 444, 453, 455, 471, 481, 486, 506, 517, 528, 555, 568, 574, 584, 599, 602, 605, 628, 633, 640, 654, 670], "highest_longitudinal_frequency_at_gamma_cm-1": 678, "frequencies_at_zone_boundary_cm-1": {"q = (1/2, 0, 0)": [31, 49, 61, 70, 92, 96, 98, 114, 115, 118, 121, 125, 129, 146, 148, 151, 159, 162, 170, 175, 176, 181, 186, 189, 190, 215, 215, 228, 233, 244, 249, 253, 260, 266, 277, 278, 301, 303, 312, 325, 330, 339, 368, 370, 372, 384, 410, 411, 428, 440, 444, 447, 454, 461, 471, 477, 512, 524, 527, 529, 536, 585, 588, 592, 599, 602, 613, 628, 638, 649, 653, 670], "q = (0, 0, 1/2)": [56, 56, 65, 65, 95, 95, 110, 110, 118, 118, 121, 121, 135, 135, 151, 151, 154, 154, 167, 167, 172, 172, 188, 188, 199, 199, 219, 219, 234, 234, 253, 253, 263, 263, 292, 292, 303, 303, 315, 315, 352, 352, 374, 374, 382, 382, 408, 408, 418, 418, 434, 434, 463, 463, 484, 484, 509, 509, 534, 534, 559, 559, 577, 577, 608, 608, 620, 620, 646, 646, 668, 668], "q = (1/2, 0, 1/2)": [57, 57, 81, 81, 89, 89, 103, 103, 116, 116, 128, 128, 134, 134, 143, 143, 160, 160, 172, 172, 173, 173, 190, 190, 195, 195, 216, 216, 237, 237, 250, 250, 262, 262, 296, 296, 297, 297, 310, 310, 345, 345, 365, 365, 386, 386, 411, 411, 420, 420, 447, 447, 456, 456, 481, 481, 517, 517, 534, 534, 559, 559, 574, 574, 604, 604, 624, 624, 646, 646, 663, 663], "q = (0, 1/2, 0)": [67, 67, 83, 83, 95, 95, 104, 104, 118, 118, 128, 128, 129, 129, 153, 153, 156, 156, 179, 179, 189, 189, 194, 194, 206, 206, 221, 221, 226, 226, 256, 256, 278, 278, 296, 296, 301, 301, 315, 315, 348, 348, 354, 354, 395, 395, 414, 414, 434, 434, 444, 444, 473, 473, 479, 479, 506, 506, 524, 524, 573, 573, 586, 586, 609, 609, 611, 611, 640, 640, 660, 660], "q = (1/2, 1/2, 1/2)": [76, 76, 86, 86, 98, 98, 104, 104, 120, 120, 129, 129, 145, 145, 151, 151, 159, 159, 169, 169, 193, 193, 193, 193, 205, 205, 217, 217, 240, 240, 267, 267, 274, 274, 289, 289, 293, 293, 304, 304, 336, 336, 365, 365, 392, 392, 408, 408, 432, 432, 456, 456, 475, 475, 477, 477, 517, 517, 534, 534, 564, 564, 566, 566, 601, 601, 612, 612, 656, 656, 656, 656], "q = (1/2, 1/2, 0)": [77, 77, 80, 80, 100, 100, 104, 104, 112, 112, 126, 126, 133, 133, 152, 152, 155, 155, 184, 184, 188, 188, 197, 197, 205, 205, 224, 224, 235, 235, 264, 264, 270, 270, 287, 287, 299, 299, 313, 313, 344, 344, 362, 362, 398, 398, 412, 412, 425, 425, 453, 453, 476, 476, 486, 486, 490, 490, 523, 523, 576, 576, 589, 589, 606, 606, 613, 613, 639, 639, 662, 662], "q = (0, 1/2, 1/2)": [82, 82, 86, 86, 102, 102, 107, 107, 110, 110, 118, 118, 140, 140, 152, 152, 163, 163, 175, 175, 176, 176, 196, 196, 204, 204, 219, 219, 245, 245, 261, 261, 278, 278, 282, 282, 304, 304, 314, 314, 340, 340, 364, 364, 388, 388, 415, 415, 428, 428, 436, 436, 478, 478, 478, 478, 521, 521, 530, 530, 560, 560, 583, 583, 602, 602, 606, 606, 655, 655, 656, 656]}, "dispersion_cm-1": {"(ζ, 0, 0)": {"ζ = 0": [0, 0, 0, 70, 75, 95, 95, 106, 119, 121, 125, 133, 143, 145, 152, 159, 162, 164, 168, 168, 170, 181, 186, 187, 197, 206, 218, 230, 234, 250, 251, 251, 263, 272, 275, 288, 297, 298, 316, 326, 337, 342, 344, 368, 370, 387, 404, 412, 432, 434, 444, 453, 455, 461, 478, 481, 486, 517, 528, 555, 568, 574, 576, 584, 602, 605, 606, 629, 640, 648, 654, 670], "ζ = 1/4*": [19, 29, 57, 72, 73, 95, 98, 110, 112, 120, 123, 136, 137, 139, 152, 157, 161, 162, 170, 171, 176, 181, 187, 190, 191, 206, 218, 229, 236, 238, 254, 260, 264, 268, 271, 282, 298, 305, 312, 328, 332, 341, 355, 370, 370, 385, 408, 411, 430, 437, 444, 449, 454, 466, 472, 478, 495, 519, 532, 544, 547, 578, 585, 592, 602, 602, 609, 629, 639, 649, 654, 670], "ζ = 1/2": [31, 49, 61, 70, 92, 96, 98, 114, 115, 118, 121, 125, 129, 146, 148, 151, 159, 162, 170, 175, 176, 181, 186, 189, 190, 215, 215, 228, 233, 244, 249, 253, 260, 266, 277, 278, 301, 303, 312, 325, 330, 339, 368, 370, 372, 384, 410, 411, 428, 440, 444, 447, 454, 461, 471, 477, 512, 524, 527, 529, 536, 585, 588, 592, 599, 602, 613, 628, 638, 649, 653, 670]}, "(0, ζ, 0)": {"ζ = 0": [0, 0, 0, 70, 75, 95, 106, 115, 117, 119, 132, 133, 145, 147, 149, 159, 159, 164, 168, 168, 171, 181, 182, 186, 193, 206, 218, 220, 239, 240, 250, 251, 271, 272, 273, 289, 297, 298, 316, 322, 337, 342, 344, 370, 387, 399, 401, 405, 412, 434, 444, 445, 453, 471, 481, 486, 506, 517, 527, 537, 561, 568, 574, 599, 602, 605, 627, 628, 633, 640, 654, 678], "ζ = 1/4*": [37, 47, 71, 85, 86, 98, 106, 107, 122, 123, 129, 135, 137, 139, 143, 143, 146, 161, 173, 177, 181, 181, 190, 196, 197, 205, 218, 219, 231, 242, 259, 261, 273, 275, 276, 286, 297, 309, 312, 319, 344, 346, 349, 364, 390, 399, 408, 410, 419, 437, 440, 443, 460, 474, 475, 486, 503, 516, 523, 534, 564, 574, 575, 596, 603, 606, 620, 624, 633, 643, 656, 671], "ζ = 1/2": [67, 67, 83, 83, 95, 95, 104, 104, 118, 118, 128, 128, 129, 129, 153, 153, 156, 156, 179, 179, 189, 189, 194, 194, 206, 206, 221, 221, 226, 226, 256, 256, 278, 278, 296, 296, 301, 301, 315, 315, 348, 348, 354, 354, 395, 395, 414, 414, 434, 434, 444, 444, 473, 473, 479, 479, 506, 506, 524, 524, 573, 573, 586, 586, 609, 609, 611, 611, 640, 640, 660, 660]}, "(0, 0, ζ)": {"ζ = 0": [0, 0, 0, 70, 75, 95, 95, 106, 119, 119, 125, 133, 143, 145, 148, 159, 164, 167, 168, 168, 170, 181, 183, 186, 200, 206, 218, 221, 234, 240, 250, 251, 263, 272, 284, 288, 297, 298, 316, 337, 342, 344, 368, 370, 387, 390, 403, 408, 412, 432, 434, 444, 453, 455, 481, 486, 497, 517, 528, 535, 555, 568, 574, 584, 602, 605, 627, 633, 640, 654, 656, 670], "ζ = 1/4*": [31, 34, 60, 69, 87, 92, 95, 106, 109, 124, 127, 133, 137, 141, 149, 156, 160, 161, 163, 170, 171, 176, 186, 190, 198, 204, 210, 230, 232, 240, 242, 255, 264, 270, 287, 289, 300, 302, 314, 328, 346, 349, 369, 374, 383, 388, 403, 411, 411, 427, 433, 441, 458, 459, 482, 485, 500, 519, 528, 535, 552, 568, 577, 588, 590, 610, 627, 629, 637, 652, 662, 670], "ζ = 1/2": [56, 56, 65, 65, 95, 95, 110, 110, 118, 118, 121, 121, 135, 135, 151, 151, 154, 154, 167, 167, 172, 172, 188, 188, 199, 199, 219, 219, 234, 234, 253, 253, 263, 263, 292, 292, 303, 303, 315, 315, 352, 352, 374, 374, 382, 382, 408, 408, 418, 418, 434, 434, 463, 463, 484, 484, 509, 509, 534, 534, 559, 559, 577, 577, 608, 608, 620, 620, 646, 646, 668, 668]}}, "density_of_states": {"bin_width_cm-1": 40, "percent_of_modes": [0, 4, 9, 11, 10, 7, 7, 8, 4, 5, 6, 6, 4, 4, 6, 5, 5]}, "mean_frequency_cm-1": 325, "mean_frequency_by_element_cm-1": {"Y": 177, "Bi": 157, "O": 404}, "debye_temperature_of_the_mean_frequency_K": 623, "widest_gap_cm-1": 0, "zero_point_energy_meV_per_atom": 60.4, "vibrational_free_energy_meV_per_atom": {"50 K": 60, "100 K": 58, "200 K": 48, "298 K": 30, "600 K": -63, "1000 K": -242}, "vibrational_entropy_J_per_K_mol_atoms": {"50 K": 1.5, "100 K": 5.6, "200 K": 14.1, "298 K": 21.4, "600 K": 36.7, "1000 K": 48.9}, "isochoric_heat_capacity_J_per_K_mol_atoms": {"50 K": 3.4, "100 K": 8.8, "200 K": 16.1, "298 K": 19.8, "600 K": 23.4, "1000 K": 24.4}, "isochoric_specific_heat_at_298_K_J_per_g_K": 0.329, "mean_on_site_force_constant_N_per_m": {"Y": 201, "Bi": 441, "O": 178}, "rms_displacement_along_one_axis_at_298_K_Å": {"Y": 0.071, "Bi": 0.06, "O": 0.087}, "rms_displacement_along_one_axis_at_0_K_Å": {"Y": 0.036, "Bi": 0.027, "O": 0.058}, "rms_displacement_by_axis_at_298_K_Å": {"Y": {"a": 0.077, "b": 0.068, "c": 0.068}, "Bi": {"a": 0.06, "b": 0.061, "c": 0.058}, "O": {"a": 0.09, "b": 0.086, "c": 0.085}}}, "structure": {"cell": {"a": 7.716, "b": 5.446, "c": 7.712, "beta": 96.36}, "sites": [["Y", "4e", 0.1343, 0.2315, 0.3858], ["Bi", "4e", 0.3389, 0.7275, 0.1795], ["O", "4e", 0.1085, 0.5074, 0.1663], ["O", "4e", 0.1623, 0.0037, 0.112], ["O", "4e", 0.3296, 0.5941, 0.9249], ["O", "4e", 0.419, 0.0986, 0.8215]], "relaxed_in": "r²SCAN", "starting_structure": "a calculated one from the Alexandria database"}, "ground_state": {"method": "r²SCAN", "program": "dft", "energy_above_hull_meV_per_atom": 0, "magnetic_order": "none"}, "notes_on_the_results": {"notes": ["The zone's boundary is listed only where a wave doubles the cell. The softest mode there has 59% of its kinetic energy on Bi, 21% on Y and 20% on O, and moves the atoms mostly along b. O moves furthest.", "The spectrum has no gap wider than 6 cm⁻¹."]}, "run_times": {"this_property": ["r²SCAN single point, 163 runs: from 10 s (24 atoms, 96 k-points) to 2.2 min (48 atoms, 48 k-points) on 16 vCPUs, summing to 2.2 h.", "r²SCAN DFPT permittivity and Born charges with their ground state (24 atoms, 72 k-points, further k-points of its own for the field's response): 1.9 min on 16 vCPUs (AMD EPYC).", "phonopy, phonon spectrum and thermal properties from given force constants (24 atoms): 5 s on 4 vCPUs (AMD EPYC).", "phonopy, phonon density of states from given force constants (24 atoms): 3 s on 4 vCPUs (AMD EPYC).", "phonopy, phonon dispersion from given force constants (24 atoms): 1 s on 4 vCPUs (AMD EPYC).", "Together these used 36 vCPU-hours."]}}